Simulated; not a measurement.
{"compound": "Bi(C7H14NS2)3", "formula": "C21H42BiN3S6", "g_per_mol": 737.9, "ligands_with_charges_guessed_from_their_bond_lengths": {"C7H14NS2": "CCCCN(CC)C(=S)[S-], bound by 2 S"}, "crystal": "The start is a measured structure (at 183 K, Baba et al., 2002, doi:10.1107/S1600536802021256; COD 2201730). As it's used here, it's in P-1 and is made of molecules, with 2 C21H42BiN3S6 in a primitive cell.", "method": "Plane-wave PAW DFT in VASP 6.6.1, at 520 eV, without spin–orbit coupling. rev-vdW-DF2 relaxed the crystal, with its cell and in its starting symmetry unless a mode at Γ proved clearly unstable, and the free molecule. r²SCAN-D4, r²SCAN+rVV10 and, in all but the dearest crystals, PBE0-D4 are single points on those structures. The compound is taken to stay this crystal and to evaporate whole: melting, other crystal forms, the loss of a ligand and decomposition weren't calculated, so a value doesn't show that it can be sublimed. Each molecule is in a cube that keeps it over 9 Å from its images, with a dipole correction. The crystal's k-mesh is 2×2×1 for its energies, in a primitive cell of 10.4×10.5×14.2 Å, and repeats over at least 10.5 Å for its relaxation. PBE0's exact exchange is cut off at 7 Å in both phases. No larger or smaller molecule was tried in the vapour. Every method shares rev-vdW-DF2's harmonic vibrations. The crystal has no thermal expansion or disorder, which overstates the entropy of sublimation and the pressure. The gas is ideal, with one conformer and any mirror image. Above its melting point the real pressure is the liquid's, which is lower. The vibrations come from finite differences, of 0.007 Å in the gas and 0.007 Å in the crystal, in a cell of 146 atoms at one k-point, with Phonopy and no dipole–dipole correction. Imaginary modes count as real, and none as under 8 cm⁻¹. By our own approximation, each group that can turn has a weak further spring, so that its entropy tends to a free rotor's and doesn't grow without limit.", "known_errors": ["In a check against measurements, rev-vdW-DF2 met our marks for enthalpies and temperatures, but missed our mark for changes between like compounds. They're mostly halides, carbonyls, cyclopentadienyls and β-diketonates, with no amide or alkoxide. Some vibrations, single points and gases' shapes were redone after its first scores.", "On 69 measured crystals the enthalpy's mean error was 13% in rev-vdW-DF2, 13% in r²SCAN-D4, 19% in r²SCAN+rVV10 and 11% in PBE0-D4, with biases of +8%, +3%, +17% and +3%. Part of that is the measurements', as two of one compound differ by 13% on average, in the 39 that have several. In rev-vdW-DF2 the change between 92 like pairs was off by 14 kJ/mol (81% of its mean size), with the right sign in 40 of the 53 changes of 10 kJ/mol or more.", "On 29, the kelvins at which a measured pressure is reached were off by 8%, 12%, 8% and 12%, in that order of methods, and the pressures by a mean 1.0, 1.6, 1.0 and 1.7 powers of ten. For the 16 metal-organics, hypothetical packings included, log10 of the calculated pressure over the measured one averaged +1.2, +1.9, +0.1 and +2.4, and 9 M(acac)3's entropies of sublimation were 12 to 20% too high, which r²SCAN+rVV10's high enthalpies offset.", "Hypothetical packings were off by 24% in 25 enthalpies and 15% in 6 temperatures, in rev-vdW-DF2. The worst temperature, ZrBr4's, was off by -44%.", "A second DFT program, our DFT code, repeated 44 early crystals' static energies on the same structures. It differed by a mean 1.5% in r²SCAN+rVV10, but was always lower in rev-vdW-DF2: by 4 to 7% for compounds with carbon, and by up to 18% for halides.", "In small crystals, 680 eV (six tested) or finer grids (five) moved the static energies by 0.6% at most. Another 3 Å on the least vacuum and the mesh's least repeat (eleven) moved them by up to 0.3%, or 2% in SbI3. A larger cell for the vibrations moved six crystals' entropies by up to 1.6%, and their lowest optical modes by up to 7%, but in 39 whose first cell had forces of over 0.04 eV/Å it moved the entropy by up to 6%, and in 17 of those a low mode by 10 to 58%. ", "For a random 30 early molecules of over 35 atoms, a longer search of the gas's shapes, from another seed, gained at most 0.6 kJ/mol (0.3% of the static energy). "], "spin": {"net_unpaired_electrons": "0", "about": "No other spin of the crystal's own molecule was calculated."}, "sublimation": [{"change": "Bi(C7H14NS2)3, crystal → Bi(C7H14NS2)3, gas", "static_energy_kJ_per_mol": {"rev-vdW-DF2": 260.7, "r²SCAN-D4": 232.4, "r²SCAN+rVV10": 261.2, "PBE0-D4": 234.1, "range": "28.8 kJ/mol, 12% of their mean size"}, "enthalpy_at_298_K_kJ_per_mol": {"rev-vdW-DF2": 257.4, "r²SCAN-D4": 229.0, "r²SCAN+rVV10": 257.9, "PBE0-D4": 230.8, "range": "28.9 kJ/mol, 12% of their mean size"}, "entropy_at_298_K_and_1_bar_J_per_mol_K": 336, "zero_point_change_kJ_per_mol": -4.6}], "vapour_pressure_over_the_crystal": {"°C": [25, 350, 400, 450], "log10_Pa": {"r²SCAN-D4": [-17.6, 3.2, 4.6, 5.7], "r²SCAN+rVV10": [-22.6, 0.7, 2.3], "PBE0-D4": [-17.9, 3.0, 4.4, 5.6]}, "K_at_which_it_is_133_Pa_(1_Torr)": {"rev-vdW-DF2": 665, "r²SCAN-D4": 591, "r²SCAN+rVV10": 667, "PBE0-D4": 595, "range": "76 K, 12% of their mean size"}}, "parts_of_the_first_static_energy_kJ_per_mol": {"parting_the_rigid_molecules_in_rev-vdW-DF2": 282.6, "their_relaxing_in_the_gas_in_rev-vdW-DF2": -21.9, "the_D4_term_of_r²SCAN-D4": 128.2, "the_D4_term_of_PBE0-D4": 217.9}, "in_rev-vdW-DF2": {"mean_bonds_Å": {"measured": {"Bi–S": 2.803}, "relaxed_crystal": {"Bi–S": 2.835}, "gas": {"Bi–S": 2.82}}, "crystal": {"density_g_per_cm3": 1.688, "short_contacts_between_molecules_Å": {"S···H": 2.64, "H···H": 2.0, "C···H": 2.61, "Bi···S": 3.27}, "lowest_optical_modes_at_Γ_cm-1": "28 33 34 42 46 46 47 48 49 50 51 53", "space_group": "P-1", "hall_symbol": "-P 1", "cell_Å_and_degrees": [10.384, 10.483, 14.231, 99.664, 99.004, 103.776], "fractional_sites": "Bi 0.4287 0.5137 0.6454; S 0.3620 0.6745 0.8053; S 0.5861 0.5435 0.8369; S 0.5125 0.2744 0.6070; S 0.2631 0.2995 0.6799; S 0.2975 0.4038 0.4425; S 0.2143 0.6171 0.5661; N 0.5243 0.7065 0.9780; N 0.3409 0.0733 0.6545; N 0.1396 0.5490 0.3724; C 0.4940 0.6472 0.8826; C 0.3709 0.2028 0.6472; C 0.2107 0.5269 0.4522; C 0.3314 0.7453 0.0539; C 0.0953 0.9534 0.6112; C 0.1405 0.7833 0.3624; C 0.9023 0.6114 0.0824; C 0.7417 0.9068 0.7670; C 0.9064 0.1374 0.1091; C 0.4585 0.8070 0.0182; C 0.2224 0.0105 0.6916; C 0.0600 0.6479 0.3761; C 0.6352 0.6843 0.0458; C 0.4269 0.9866 0.6266; C 0.1328 0.4738 0.2745; C 0.8957 0.7576 0.1043; C 0.6314 0.9057 0.6819; C 0.0030 0.2786 0.1378; C 0.7704 0.7817 0.0448; C 0.5392 0.9922 0.7119; C 0.0153 0.3460 0.2439; H 0.2868 0.8252 0.0830; H 0.3552 0.6915 0.1117; H 0.2558 0.6742 0.9933; H 0.0064 0.9153 0.6421; H 0.1065 0.8692 0.5584; H 0.0761 0.0321 0.5731; H 0.0765 0.8533 0.3624; H 0.1750 0.7729 0.2928; H 0.2307 0.8271 0.4214; H 0.0052 0.6044 0.1098; H 0.8761 0.5685 0.0034; H 0.8319 0.5473 0.1171; H 0.8035 0.8399 0.7442; H 0.6970 0.8720 0.8267; H 0.8098 0.0091 0.7963; H 0.8978 0.0911 0.0320; H 0.8040 0.1395 0.1203; H 0.9426 0.0715 0.1537; H 0.5346 0.8788 0.0788; H 0.4340 0.8621 0.9614; H 0.2071 0.0863 0.7492; H 0.2484 0.9304 0.7257; H 0.0257 0.6575 0.4456; H 0.9690 0.6050 0.3176; H 0.6373 0.5792 0.0236; H 0.6102 0.6963 0.1187; H 0.3609 0.8831 0.5992; H 0.4710 0.0195 0.5663; H 0.2293 0.4486 0.2721; H 0.1226 0.5418 0.2240; H 0.9863 0.8238 0.0886; H 0.9003 0.7892 0.1830; H 0.6776 0.9399 0.6224; H 0.5691 0.8012 0.6504; H 0.1047 0.2744 0.1260; H 0.9693 0.3422 0.0899; H 0.7659 0.8856 0.0706; H 0.7807 0.7726 0.9682; H 0.4933 0.9566 0.7712; H 0.5990 0.0979 0.7403; H 0.0335 0.2774 0.2925; H 0.9197 0.3696 0.2543"}, "gas": {"Bi(C7H14NS2)3": {"search": "The learned potential OrbMol-v2 relaxed 72 shaken starts, with any groups turned, and no other isomer tried. DFT relaxed the shape that it has in the crystal's start, and the potential's lowest. The second ended lower, by 2.8 kJ/mol.", "ligand_atoms_at_bonding_distance": "Bi has 6 S", "dipole_D": 4.59, "symmetry_within_0.3_Å": {"symmetry_number": 1, "is_chiral": true}, "lowest_modes_cm-1": "9 17 19 25 29 33 36 39 45 50 58 62", "structure_Å": "Bi 1.147 0.056 0.528; S 0.551 2.794 0.374; S -0.406 1.205 2.722; S -0.496 -2.180 1.553; S -1.165 -0.230 -0.611; S 2.165 -2.101 -1.059; S 2.198 0.757 -1.944; N -1.566 3.446 1.856; N -2.982 -1.634 0.733; N 3.208 -1.260 -3.365; C -0.558 2.561 1.684; C -1.660 -1.400 0.597; C 2.587 -0.910 -2.218; C -1.940 4.089 4.227; C -4.214 -1.864 -1.416; C 4.957 0.298 -4.199; C -4.452 2.703 -1.403; C -4.269 0.161 4.571; C 1.676 -5.624 -5.345; C -2.478 3.350 3.004; C -3.975 -1.027 -0.161; C 3.558 -0.279 -4.399; C -1.831 4.523 0.889; C -3.488 -2.511 1.802; C 3.560 -2.654 -3.654; C -3.831 3.231 -0.109; C -4.314 -0.504 3.195; C 2.795 -4.863 -4.635; C -2.547 4.019 -0.372; C -3.519 -1.811 3.165; C 2.433 -3.403 -4.367; H -2.650 4.003 5.064; H -1.789 5.158 4.012; H -0.980 3.655 4.541; H -4.966 -1.379 -2.057; H -4.579 -2.870 -1.158; H -3.284 -1.969 -1.994; H 5.721 -0.495 -4.204; H 5.014 0.834 -3.241; H 5.195 1.006 -5.007; H -5.370 2.127 -1.207; H -3.744 2.045 -1.933; H -4.713 3.527 -2.085; H -4.839 1.103 4.584; H -3.229 0.388 4.856; H -4.692 -0.498 5.346; H 1.950 -6.674 -5.524; H 1.443 -5.167 -6.321; H 0.752 -5.615 -4.745; H -3.447 3.767 2.690; H -2.622 2.284 3.234; H -3.625 -0.018 -0.429; H -4.906 -0.911 0.413; H 2.805 0.521 -4.383; H 3.482 -0.794 -5.371; H -0.878 4.998 0.612; H -2.444 5.275 1.410; H -4.500 -2.828 1.501; H -2.850 -3.406 1.853; H 3.804 -3.153 -2.705; H 4.471 -2.643 -4.276; H -3.602 2.380 0.558; H -4.565 3.863 0.426; H -5.365 -0.691 2.904; H -3.894 0.190 2.445; H 3.029 -5.358 -3.675; H 3.719 -4.910 -5.240; H -1.845 3.385 -0.938; H -2.766 4.897 -1.007; H -2.481 -1.609 3.477; H -3.939 -2.524 3.897; H 1.528 -3.350 -3.738; H 2.194 -2.895 -5.320"}}}, "doubts": ["Some of these results are doubtful; see the notes after them."], "notes_on_the_results": {"doubts": ["Free Bi(C7H14NS2)3 has 1 mode under 15 cm⁻¹ in size. Unless it's only a group's turning, such a mode swings too far in the harmonic model, and each may overstate the pressure two to four times."]}, "run_times": ["r²SCAN single point on a molecule, to choose its spin, in VASP (73 atoms): 132 s on 32 vCPUs (AMD EPYC).", "rev-vdW-DF2 relaxation of a crystal and its cell in VASP (146 atoms): 615 s on 16 vCPUs (AMD EPYC).", "rev-vdW-DF2 force constants of a crystal by finite differences in VASP, 4 runs (146 atoms): 4,786 to 6,526 s each on 16 vCPUs (AMD EPYC, Intel Xeon).", "phonons and free energies from the force constants, in Phonopy (146 atoms): 7 s on 4 vCPUs (Intel Xeon).", "single points on a crystal, up to r²SCAN+rVV10, in VASP (146 atoms): 753 s on 16 vCPUs (AMD EPYC).", "single points on a crystal, up to PBE0, in VASP (146 atoms): 5,156 s on 16 vCPUs (AMD EPYC).", "rev-vdW-DF2 single point on a molecule in its crystal's shape, in VASP (73 atoms): 272 s on 32 vCPUs (Intel Xeon).", "a search of a molecule's shapes, with the learned potential OrbMol-v2 (73 atoms): 364 s on 8 vCPUs (AMD EPYC).", "rev-vdW-DF2 relaxation of a molecule in VASP, 2 runs (73 atoms): 955 to 2,253 s each on 32 vCPUs (AMD EPYC).", "rev-vdW-DF2 force constants of a molecule by finite differences in VASP, 17 runs (73 atoms): 1,726 to 5,450 s each on 32 vCPUs (AMD EPYC, Intel Xeon).", "single points on a molecule, up to r²SCAN+rVV10, in VASP (73 atoms): 1,113 s on 32 vCPUs (AMD EPYC).", "single points on a molecule, up to PBE0, in VASP (73 atoms): 2,473 s on 32 vCPUs (AMD EPYC)."]}